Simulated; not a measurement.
{"conductor": "CuAl2 (θ phase)", "boundary": "(112)[1-10] symmetric tilt boundary", "disorientation_deg": 59, "guest": "Al in place of Cu", "series": ["The resistance that guests add to the (112)[1-10] symmetric tilt boundary of CuAl2 (θ phase)", "The resistance that Al adds to conductors' grain boundaries"], "method": "Landauer transmission at zero bias between two semi-infinite perfect crystals, from plane-wave PAW DFT in our DFT code, in r²SCAN, PBEsol and LAK (the meta-GGA of Lebeda, Aschebrock and Kümmel), all on one structure. The junction's potential comes from a slab of 275 atoms, with about 15 Å or more of each crystal, k-points that span 38 Å or more, a Gaussian smearing of 0.1 eV and no search for lower electronic states. Each crystal's potential comes from a bulk run of its own. The plane waves fade out smoothly around 450 eV in r²SCAN, 360 eV in PBEsol and 570 eV in LAK. The conductance per area, G, is averaged over the electrons' energies at 300 K, with the atoms at rest, and is summed over 543 inequivalent k-points in r²SCAN, which the program refined. With G₁ and G₂ the perfect crystals' ballistic conductances, the specific resistance is 1/G − (1/G₁ + 1/G₂)/2, a formula that takes the arriving electrons' directions to be randomised. 1 fΩ m² is 10⁻¹⁵ Ω m². Those sizes and methods are of the cell with 1.21 guests per nm². The clean boundary has the same cutoffs, in its own repeat.", "structure_found_by": "The clean boundary is flat, ordered and at 0 K. 14,672 trials on interatomic potentials, ranked by the learned potential PET-MAD, proposed its forms, at the crystal's own composition. r²SCAN relaxed the best in a periodic bicrystal, whose boundaries are about 12 Å apart, and this is the lowest that ended soundly, or the simplest that ties with it. It was then set between two perfect crystals at r²SCAN's lattice, which were held at the offset of that bicrystal's grains, and r²SCAN relaxed the 18 Å between them again, in a slab with about 7 Å or more of each. At 1.21 guests per nm², a learned potential proposed the guest's sites, r²SCAN relaxed 8 of them, and the lowest sound one was taken. Every cell was relaxed as a bicrystal with guests at one of its two boundaries, whose grains could part and slide, and then between perfect crystals as the clean one was. The guests are an ordered array, and not a random one. The dilute guest had no moment over 0.1 μB, so no cell has spin.", "tests": "On 15 ordered grain boundaries in 11 conductors, 25 Å of each crystal in the slab changed the resistance by at most 0.5%. Relaxing a region about 10 Å thicker around each of those boundaries changed its resistance by at most 2%. As a second code, SIESTA with TBtrans repeated 200 of our smaller ordered boundaries in PBEsol, on the same structures and by the same formula. Of those, 95 had a guest, and 183 were drawn at random. It gave no result on 2 more. Our DFT code's whole resistance differed from SIESTA's by a median 1.3%, and by at most 20%. In seven null tests, in which the guest was the host's own atom in a shaken supercell, the resistance came within 1.5% of the clean boundary's, and our margin for a real change is twice that. Without the refined run, what the guests add in the main method moved by a median 0.2% of the clean boundary's resistance, and by at most 3%, in 51 cells of 19 cases. A null test at copper's coherent twin was then 3.6% off, so without that run the margin is 7% at a boundary that reflects under a tenth.", "lab_check": "We found no usable measurement of what a known amount of an impurity adds to a boundary's resistance. On elemental metals' clean boundaries this method missed its lab check, as in earlier studies, since real polycrystals resisted up to several times as much.", "doubts": ["Some of these results are doubtful; see the notes after them."], "the_dilute_site": {"about": "In r²SCAN, PBEsol and RPBE, on r²SCAN's structures, scaled to each method's lattice, at a fixed length and at 0 K. A negative energy favours the boundary over the guest's lowest such site in the bulk. In 20 tests, twice the area moved such an energy by about 0.04 eV on average (3 to 6% of the mean size), and by 0.2 eV at most. The lab check above isn't of these energies.", "sort": "in place of Cu", "distance_from_the_boundary's_plane_A": 0.05, "segregation_energy_eV": {"r²SCAN": -0.21, "PBEsol": -0.2, "RPBE": -0.12}}, "by_coverage": [{"guests_per_nm2": 1.21, "guests'_spacing_along_their_rows_and_between_those_A": [9.8, 8.5], "doubts": ["Some of these results are doubtful; see the notes after them."], "results": {"r²SCAN": {"specific_resistance_fOhm_m2": 0.609, "conductance_per_fOhm_m2": 0.6195, "perfect_crystal's_ballistic_conductance_per_fOhm_m2": 0.995, "percent_of_channels_reflected": 37.7, "program's_estimate_of_the_k_sum's_error_in_the_conductance_percent": 0.8}, "PBEsol": {"specific_resistance_fOhm_m2": 0.537, "conductance_per_fOhm_m2": 0.6623, "perfect_crystal's_ballistic_conductance_per_fOhm_m2": 1.03, "percent_of_channels_reflected": 35.5, "program's_estimate_of_the_k_sum's_error_in_the_conductance_percent": 0.8}, "LAK": {"specific_resistance_fOhm_m2": 0.634, "conductance_per_fOhm_m2": 0.6024, "perfect_crystal's_ballistic_conductance_per_fOhm_m2": 0.974, "percent_of_channels_reflected": 38.2, "program's_estimate_of_the_k_sum's_error_in_the_conductance_percent": 0.8}}, "clean_boundary's_specific_resistance_fOhm_m2": {"r²SCAN": 0.588, "PBEsol": 0.516, "LAK": 0.612}, "added_resistance_fOhm_m2": {"r²SCAN": 0.021, "PBEsol": 0.021, "LAK": 0.021}, "added_as_percent_of_the_clean": {"r²SCAN": 4, "PBEsol": 4, "LAK": 3}, "agreement": "All 3 methods with a value have it raise the resistance, by 3% to 4%.", "in_r²SCAN": {"guest's_neighbours_within_1.25_times_its_shortest_bonds_A": {"Cu": [2.41, 2.63], "Al": [2.57, 2.68, 2.7, 2.77, 2.78, 2.81, 2.87, 3.07, 3.1]}, "widening_over_the_clean_boundary_A": 0.06, "grains'_slide_from_the_start_A": 0.03, "largest_change_in_a_distance_under_3.5_A_from_the_start_A": 0.03, "guest's_Bader_charge_e": "left out, as the program doubted its basins"}, "notes_on_the_results": {"doubts": ["In r²SCAN and PBEsol and LAK this cell or the clean one lacks the second, refined self-consistent run, so their difference is less sure."]}}], "the_boundary": {"about": "In r²SCAN, for the clean boundary in the periodic bicrystal. A bond joins unlike atoms within 3.2 Å. An atom is disturbed if its neighbours lie, as a root mean square, over a tenth of the shortest bond from their places in either grain. So small an energy is sensitive to the k-points. ", "lattice_constants_A": [6.001, 6.001, 4.8], "energy_J_m2": 0.232, "excess_volume_A3_per_A2": 0.06, "repeat's_area_A2": 82.8, "the_boundary's_plane_is": "no mirror or glide plane", "disturbed_atoms_per_nm2": 41.1, "net_bonds_missing_per_nm2": -7.3, "shortest_distances_A": {"bicrystal": {"Al–Al": 2.61, "Al–Cu": 2.39, "Cu–Cu": 2.39}, "bulk": {"Al–Al": 2.7, "Al–Cu": 2.56, "Cu–Cu": 2.4}}}, "structure_at_1.21_guests_per_nm2": {"guest's_place_among_the_atoms_between_counted_from_0": 50, "repeat_in_the_plane_A": [[8.4873, 4.8752, 0.0], [0.0, 9.7504, 0.0]], "lower_crystal": {"fills_the_heights_below_A": 3.462, "vectors_A": [[0.0, 4.8752, 0.0], [-8.4873, 0.0, 0.0], [4.2436, -1.1814, 2.089]], "atoms_A": [["Cu", 3.226, 4.839, 5.883], ["Cu", 3.226, 3.658, 7.972], ["Al", 1.104, 8.453, 6.549], ["Al", 5.348, 4.919, 7.307], ["Al", 3.996, 7.277, 5.883], ["Al", 2.456, 6.095, 7.972]]}, "atoms_between_A": [["Cu", 3.225, 10.897, 3.791], ["Al", 2.46, 3.585, 3.791], ["Cu", 3.227, 6.019, 3.798], ["Al", 2.457, 8.457, 3.787], ["Cu", 7.47, 10.901, 3.782], ["Al", 8.24, 13.338, 3.779], ["Cu", 7.475, 6.028, 3.775], ["Al", 8.244, 8.465, 3.778], ["Al", 5.348, 4.765, 4.444], ["Al", 5.347, 9.642, 4.451], ["Al", 1.105, 6.111, 5.21], ["Al", 1.107, 1.239, 5.213], ["Cu", 7.463, 9.734, 5.866], ["Al", 6.694, 12.172, 5.867], ["Cu", 7.465, 4.854, 5.855], ["Al", 6.705, 7.295, 5.859], ["Cu", 3.224, 4.837, 5.901], ["Al", 3.992, 7.277, 5.883], ["Cu", 3.232, 9.721, 5.882], ["Al", 3.99, 2.406, 5.89], ["Al", 1.095, 8.459, 6.498], ["Al", 1.1, 3.592, 6.512], ["Al", 5.34, 4.938, 7.267], ["Al", 5.345, 9.833, 7.306], ["Al", 8.3, 6.167, 7.887], ["Al", 8.265, 11.036, 7.928], ["Cu", 7.475, 13.404, 7.953], ["Cu", 7.472, 8.541, 7.954], ["Al", 2.455, 10.99, 7.962], ["Cu", 3.208, 8.505, 7.964], ["Al", 2.442, 6.1, 7.989], ["Cu", 3.227, 3.651, 8.013], ["Al", 5.337, 7.291, 8.602], ["Al", 5.352, 12.158, 8.673], ["Al", 1.088, 8.737, 9.301], ["Al", 1.089, 3.706, 9.321], ["Al", 6.659, 5.073, 9.725], ["Al", 6.77, 9.891, 9.881], ["Al", 3.889, 9.715, 9.965], ["Al", 3.837, 4.847, 10.107], ["Cu", 3.193, 7.316, 10.144], ["Cu", 3.221, 2.391, 10.147], ["Cu", 7.426, 7.402, 10.201], ["Cu", 7.357, 12.361, 10.301], ["Al", 1.031, 6.188, 10.693], ["Al", 1.143, 1.433, 11.063], ["Al", 5.341, 6.751, 11.394], ["Al", 5.186, 11.398, 11.472], ["Al", 0.284, 8.816, 11.876], ["Al", 0.102, 3.936, 11.882], ["Al", 6.102, 4.126, 12.051], ["Cu", 6.125, 9.102, 12.113], ["Cu", 3.078, 6.023, 12.303], ["Al", 3.266, 8.481, 12.34], ["Al", 3.123, 3.34, 12.401], ["Al", 7.507, 11.209, 12.983], ["Al", 7.477, 6.264, 13.16], ["Cu", 1.083, 2.585, 13.681], ["Cu", 1.179, 7.462, 13.68], ["Cu", 5.267, 12.395, 13.761], ["Cu", 5.263, 7.453, 13.76], ["Al", 1.847, 10.006, 13.938], ["Al", 1.633, 5.042, 13.959], ["Al", 4.602, 10.016, 13.988], ["Al", 4.482, 5.097, 14.096], ["Al", 7.388, 8.785, 14.519], ["Al", 7.452, 13.575, 14.561], ["Al", 3.158, 2.553, 15.217], ["Al", 3.188, 7.408, 15.247], ["Cu", 1.079, 8.651, 15.899], ["Al", 0.275, 1.358, 15.917], ["Cu", 1.016, 3.76, 15.929], ["Al", 0.267, 6.267, 15.938], ["Cu", 5.299, 8.666, 15.94], ["Al", 6.101, 6.263, 15.951], ["Cu", 5.308, 3.773, 15.968], ["Al", 6.101, 11.14, 15.964], ["Al", 3.179, 9.964, 16.606], ["Al", 3.156, 5.076, 16.619], ["Al", 7.409, 8.581, 17.383], ["Al", 7.434, 13.463, 17.385], ["Cu", 1.056, 9.844, 18.011], ["Cu", 1.047, 4.974, 18.017], ["Al", 1.812, 2.531, 18.013], ["Al", 1.823, 7.411, 18.021], ["Al", 4.529, 7.417, 18.026], ["Cu", 5.294, 4.98, 18.03], ["Al", 4.515, 12.287, 18.031], ["Cu", 5.298, 9.857, 18.031], ["Al", 7.42, 6.232, 18.692], ["Al", 7.42, 11.115, 18.693], ["Al", 3.172, 9.773, 19.444], ["Al", 3.169, 4.891, 19.447], ["Cu", 5.295, 11.028, 20.116], ["Al", 6.073, 8.589, 20.122], ["Cu", 5.293, 6.152, 20.112], ["Al", 6.068, 3.713, 20.122], ["Cu", 1.05, 1.273, 20.108], ["Al", 0.28, 8.586, 20.114], ["Cu", 1.052, 6.149, 20.111], ["Al", 0.283, 3.71, 20.115], ["Al", 3.172, 7.401, 20.797], ["Al", 3.171, 2.525, 20.797]], "upper_crystal": {"fills_the_heights_above_A": 21.154, "vectors_A": [[0.0, -4.8752, 0.0], [8.4873, 0.0, 0.0], [-4.2436, 1.1814, 2.089]], "atoms_A": [["Cu", 5.295, 9.839, 18.02], ["Cu", 5.295, 11.02, 20.109], ["Al", 7.417, 6.225, 18.686], ["Al", 3.173, 9.759, 19.444], ["Al", 4.525, 7.401, 18.02], ["Al", 6.065, 8.582, 20.109]]}}, "notes_on_the_results": {"doubts": ["Its disturbed atoms lie in separate layers, or spread over more than 9 Å, so it may include a fault beside the named boundary, and its values are those of the whole.", "Few or none of the search's random starts led straight to this form, so a lower one may well exist."]}, "run_times": ["r²SCAN relaxation between two leads, in our DFT code (179 atoms): 13 s on one H200.", "r²SCAN relaxation of a bicrystal and its third vector, in our DFT code (138 atoms): 18 s on one H100.", "r²SCAN relaxation of a bicrystal and its third vector, in our DFT code (138 atoms): 86 s on 32 vCPUs (Intel Xeon).", "r²SCAN relaxation between two leads, in our DFT code (179 atoms): 441 s on 32 vCPUs (Intel Xeon).", "r²SCAN transmission in our DFT code, 2 runs (275 atoms): 4,100 to 11,443 s each on 32 vCPUs (AMD EPYC, Intel Xeon).", "PBEsol transmission in our DFT code (275 atoms): 3,658 s on 32 vCPUs (AMD EPYC).", "LAK transmission in our DFT code (275 atoms): 20,473 s on 32 vCPUs (AMD EPYC).", "PBEsol transmission in our DFT code (275 atoms): 301 s on one H100.", "LAK transmission in our DFT code (275 atoms): 427 s on one H100."]}